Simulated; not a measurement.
{"formula": "Ti3Te2", "space_group": "I4/mmm", "property": "band gap", "method": {"name": "HSE06, without phonons or spin–orbit coupling", "program": "dft", "known_error": "In our tests HSE06 left no gap in two magnets that are measured to have one of about 1 eV or more."}, "notes": ["The calculation keeps the crystal's symmetry, so it could miss a gap that needs orbitals or charges to order, or atoms to pair."], "caution": "The crystal's structure or ground state is in some doubt; see the notes after the results.", "values": {"band_gap_eV": 0.0}, "structure": {"cell": {"a": 3.524, "c": 17.754}, "sites": [["Ti", "2a", 0, 0, 0], ["Ti", "4e", 0, 0, 0.4141], ["Te", "4e", 0, 0, 0.1597]], "relaxed_in": "r²SCAN+rVV10", "starting_structure": "a calculated one from the Alexandria database"}, "ground_state": {"method": "r²SCAN+rVV10", "program": "dft", "energy_above_hull_meV_per_atom": 75, "band_gap_eV": 0.0, "band_gap_with_spin_orbit_eV": 0.0, "magnetic_order": "antiferromagnetic"}, "notes_on_the_results": {"notes": ["The remaining notes are on the crystal's structure and ground state.", "Only some starts reach its moments, and DFT often gives such a metal moments that the real one lacks, so this one's may not be real."]}, "run_times": {"this_property": ["HSE06 single point with band energies (10 atoms, 72 k-points, bands at 14 k-points, spin-polarised): 22 min on 16 vCPUs (AMD EPYC).", "PBEsol+U single point, 2 runs (10 atoms, 15 k-points, spin-polarised): 7 to 10 s each on 4 vCPUs (AMD EPYC).", "PBEsol+U search for the lowest filling of the orbitals (10 atoms, 15 k-points, spin-polarised, light settings): 3.1 min on 4 vCPUs (AMD EPYC).", "HSE06 single point (10 atoms, 72 k-points, spin-polarised): 5.5 min on 16 vCPUs (AMD EPYC).", "Together these used 7.6 vCPU-hours."]}}